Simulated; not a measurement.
{"formula": "Bi12GeO20", "space_group": "I23", "property": "surface energy and band edges", "of": {"face": "(1 1 0)", "termination": "half a plane of Bi, with 3 O at 0.87 Å beneath it as cut"}, "method": {"name": "r²SCAN on a slab, with HSE06 for the band edges that are marked so", "program": "dft", "known_error": "In our tests on ten faces, ionisation energies were on average 0.4 eV off in HSE06 and 0.8 in r²SCAN, and up to 1.1 and 1.7 too low (MgO), and seven faces' affinities 0.3 and 0.4 eV off on average, and up to 0.9 and 1.2; the surface energy is untested."}, "notes": ["The band edges are the crystal's own, and leave out the face's states in the gap.", "The cut leaves half of one plane on each side, and a face that ends in a whole plane can have very different values.", "The cut breaks 10.9 Bi–O (2.22 to 2.64 Å) bonds per nm², for the two new faces together.", "The slab is bare and stoichiometric. A learned potential (PET-OMat) chose its cut and starting positions, from which r²SCAN relaxed it, with its middle held. A reconstruction may have been missed.", "The remaining notes are on the crystal's structure and ground state.", "With spin–orbit coupling a gap in r²SCAN is usually too narrow, so it needn't be nearer the real one than the gap without."], "caution": "The crystal's structure or ground state is in some doubt; see the notes after the results.", "values": {"surface_energy_J_per_m2": 0.57, "ionisation_energy_eV": 5.71, "electron_affinity_eV": 2.76, "ionisation_energy_hse06_eV": 6.18, "electron_affinity_hse06_eV": 2.55, "gap_at_face_eV": 2.81, "filled_surface_states_above_valence_top_eV": 0.13, "tensile_surface_stress_averaged_over_directions_N_per_m": 0.0, "outer_atoms_move_out_from_slab_middle_A": {"Bi": -0.3}}, "structure": {"cell": {"a": 10.191}, "sites": [["Bi", "24f", 0.0165, 0.1762, 0.6813], ["Ge", "2a", 0, 0, 0], ["O", "8c", 0.1004, 0.1004, 0.1004], ["O", "8c", 0.3049, 0.3049, 0.3049], ["O", "24f", 0.0127, 0.3663, 0.2514]], "relaxed_in": "r²SCAN", "starting_structure": "a measured one from the Crystallography Open Database", "slab": {"atoms": 99, "thickness_A": 21.6, "surface_cell": {"a": 8.83, "b": 8.83, "gamma": 109.5}}}, "ground_state": {"method": "r²SCAN", "program": "dft", "energy_above_hull_meV_per_atom": 0, "magnetic_order": "none"}, "notes_on_the_results": {"notes": ["Relaxing forms new Bi–O bonds of 2.29 Å in place of severed ones.", "The values leave out spin–orbit coupling, which takes the crystal's gap from 2.94 to 2.62 eV, and can move both band edges.", "The remaining notes are on the crystal's structure and ground state.", "The ground state's band edges weren't searched for again with spin–orbit coupling, so its gap with that may be too wide.", "Without spin–orbit coupling, a wide gap in r²SCAN of an oxide of Bi is typically within about 10% of the measured edge of absorption."]}, "run_times": {"this_property": ["The learned potential PET-OMat, first guess at the structure, which DFT may not use (33 atoms): 11 s on 4 vCPUs (AMD EPYC).", "The learned potential PET-OMat, screening and relaxations of candidate slabs, 5 runs: from 9 s (at most 128 atoms) to 9.4 min (at most 200 atoms, 5 faces) on 16 vCPUs, summing to 21 min.", "r²SCAN relaxation in a fixed cell, 8 runs (cell with vacuum): from 33 s (66 atoms, 4 k-points, 7 steps) to 2.7 min (198 atoms, 2 k-points, 7 steps) on 16 vCPUs (AMD EPYC), summing to 13 min.", "r²SCAN single point, 12 runs (cell with vacuum): from 18 s (66 atoms, 4 k-points) to 2.2 min (198 atoms, 4 k-points) on 16 vCPUs, summing to 11 min.", "r²SCAN single point, 3 runs (33 atoms): from 48 s (20 k-points) to 88 s (36 k-points) on 4 vCPUs (AMD EPYC), summing to 3.3 min.", "r²SCAN single point with band energies, 4 runs (cell with vacuum): from 2.0 min (99 atoms, 9 k-points, bands at 13 k-points) to 7.2 min (198 atoms, 4 k-points, bands at 10 k-points) on 16 vCPUs (AMD EPYC), summing to 16 min.", "r²SCAN single point with band energies (33 atoms, 3×3×3 k-mesh, bands at 1 k-point): 21 s on 4 vCPUs (AMD EPYC).", "HSE06 single point with band energies (33 atoms, 3×3×3 k-mesh, bands at 2 k-points): 2.2 min on 16 vCPUs (Intel Xeon).", "HSE06 single point, 2 runs (cell with vacuum): 42 min (99 atoms, 4 k-points) and 66 min (132 atoms, 2 k-points) on 32 vCPUs (Intel Xeon).", "HSE06 single point (66 atoms, 4 k-points, cell with vacuum): 29 min on 16 vCPUs (AMD EPYC).", "Together these used 82 vCPU-hours.", "These runs were for 4 cuts of its faces together."]}}